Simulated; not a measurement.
{"formula": "Rh4Ir5", "space_group": "I4/mmm", "property": "Bader charges", "method": {"name": "r²SCAN, with Bader's analysis of the density", "program": "our DFT code", "known_error": "In our tests on over 100 crystals, our DFT code's and VASP's mean charges of an element differed by 0.01 e in the median, and by about 0.3 e at most, in perchlorates, where our DFT code's match a calculation with all the electrons."}, "notes": ["A Bader charge is not an oxidation state: in a salt it's usually smaller, and in an alloy it also counts how the atoms share the space.", "Our own script averages the atoms' charges, and gives any maximum of the density on a bond between two like atoms of a non-metal or metalloid to those atoms.", "Electrons between the atoms, as in an electride, count as an atom's unless the density has a maximum there.", "The values leave out spin–orbit coupling."], "values": {"mean_charges_e": {"Rh": 0.07, "Ir": -0.06}, "mean_basin_volumes_Å3": {"Rh": 13.3, "Ir": 14.6}}, "structure": {"cell": {"a": 8.115, "c": 3.824}, "sites": [["Rh", "8i", 0.3303, 0, 0], ["Ir", "2a", 0, 0, 0], ["Ir", "8h", 0.3337, 0.3337, 0]], "relaxed_in": "r²SCAN", "starting_structure": "a calculated one from the Alexandria database"}, "ground_state": {"method": "r²SCAN", "program": "our DFT code", "energy_above_hull_meV_per_atom": 2, "magnetic_order": "none"}, "run_times": {"this_property": ["Our DFT code, r²SCAN single point with Bader charges (9 atoms, 648 k-points): 26 s on 4 vCPUs (Intel Xeon)."]}}